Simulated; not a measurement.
{"material": "amorphous SiO₂/largely crystalline HfO₂ with an oxide layer of 50% Al and 50% Eu", "family": "dipole layers between amorphous silica and largely crystalline hafnia", "design": {"dopant": "Eu", "codopant": "Al", "share": 50}, "added_cations_1e14_per_cm2": {"Al": 3.63, "Eu": 3.63}, "method": "Learned potentials made this structure. NEP89 quenched the two films, and PET-MAD relaxed them, and then, with every mass set to 25 u, melted the middle of the stack at 5000 K, held it at 3200 K for 4.5 ps, cooled it to 1400 K in 9 ps and then to 100 K, and relaxed it. r²SCAN in VASP at 420 eV (PAW, Γ point, dipole correction) then relaxed it for up to 12 steps, towards 0.12 eV/Å. Atoms tagged 0 stayed where the potentials put them, and those tagged 2 moved as one body. A threshold shift is the vacuum step of a blank, which is the same stack with a layer of HfO₂, less this stack's. The learned potential is poor for open 4f shells, so it melted Y in place of Eu, and only the DFT relaxation tells the two apart. There Eu is trivalent, with its 4f electrons held in the core, so their levels are left out of the gap. Our DFT code has no PAW file of Eu, Gd or Yb with 4f in the core, so VASP calculated these cells. The undoped ones are our DFT code's.", "check_against_measurements": "This method missed its check: for six elements, differences between mean shifts were 0.32 V off, where 0.25 was allowed and predicting no change gives 0.44. That supports a large change's direction, and not its size. The other quantities are unchecked. Measured with Al alone, in other stacks: +40 mV for each 10¹⁴/cm² (Suarez-Segovia et al., IEEE Electron Device Letters), and +0.12 V for 0.56 nm of its oxide (Zheng et al., IEEE Transactions on Electron Devices, 2022). No measured shift was compared for Eu.", "limits": "There is no silicon channel, gate metal or fixed charge, and the layer was put at the interface by hand. The potentials have no explicit long-range electrostatics. PET-MAD's energies favour large dipoles more than r²SCAN's do, so it probably exaggerates differences between layers. The slab's free faces can set its gap. The melt's height is fixed by an assumed volume for each oxide, which the added thickness mostly repeats.", "note": "This is one small glass. Its step scatters from glass to glass by 0.6 to 1.2 V, depending on the layer, so only the mean of many is a prediction. A state's shares are of its weight inside VASP's PAW spheres, and another division would give other shares.", "zero_of_the_shifts": "The blank only adds HfO₂ to HfO₂, which should shift nothing, yet its vacuum step lies 0.26 ± 0.05 V from that of the stack with no layer, for an unknown cause. So the zero of these shifts is unsure by about that much, and those from the blank were mostly more negative than the measured ones. This layer's mean shift is negative from the blank and positive from the stack with no layer, so the calculation doesn't show which way it moves a threshold.", "threshold_shift_of_all_cells_V": {"mean": -0.202, "standard_error": 0.072, "cells": 128, "mean_from_the_stack_with_no_layer": 0.062}, "r2SCAN": {"vacuum_step_hafnia_less_silica_eV": -3.028, "slab_gap_eV": 2.856, "highest_filled_state_shares": {"O": 0.93, "Si": 0.01, "Hf": 0.0, "Eu": 0.06, "Al": 0.0}, "lowest_empty_state_shares": {"O": 0.19, "Si": 0.0, "Hf": 0.81, "Eu": 0.0, "Al": 0.0}, "threshold_shift_V": 2.021, "largest_force_left_eV_per_angstrom": 0.316, "dopants": {"Al": {"effective_coordination_number": 4.42, "oxygen_bond_angstrom": 1.81, "share_of_its_oxygens_on_Si": 0.56, "share_of_its_oxygens_on_Hf": 0.5}, "Eu": {"effective_coordination_number": 4.91, "oxygen_bond_angstrom": 2.285, "share_of_its_oxygens_on_Si": 0.53, "share_of_its_oxygens_on_Hf": 0.53}}, "Si_O_Si_bridges": 39, "oxygens_on_one_Si": 20, "O_O_bonds": 0}, "structure_from_the_learned_potentials": {"cell_angstrom": [10.5, 10.5, 29.0], "elements": "O Si O Si O O O O O O Si O Si O O O O Si O Si O O O Si O O Si O O O O Si Si Si O O Si O Si O O O O O O O Si Si Si O Si O Si Si O Si O O O O Si O Si Si O O O O O O Si O O Hf O O Hf Hf Hf Hf O Hf O O Hf O Hf Hf Hf Hf O Hf O O O Hf O O Hf Hf O O O O O O O O O O O Hf Hf O O O O O Hf O Hf Hf O Hf Hf O O O Hf O O O O O O O Hf O O O O O O O O Eu O O O Al Eu O O Al O O Al Eu Al O Eu O O O", "tags": "01110011101001001010010001100110000011100011000111010000011110111111101121121222211212222111122112211222212212121121222121121112222112111112121111111111111111111111", "positions_angstrom": [[3.092, 1.121, 7.623], [10.185, 9.035, 10.983], [5.354, 5.733, 9.715], [5.123, 2.455, 15.365], [2.183, 6.984, 5.832], [3.866, 6.94, 7.872], [1.609, 2.043, 9.798], [9.314, 8.138, 11.955], [3.965, 8.852, 11.11], [9.058, 6.115, 8.541], [2.641, 9.678, 10.845], [5.565, 9.463, 7.465], [1.804, 0.98, 8.588], [0.28, 5.921, 10.536], [3.583, 2.873, 5.809], [0.832, 9.074, 6.47], [9.226, 2.56, 10.345], [8.568, 6.41, 7.031], [2.114, 10.048, 9.366], [7.041, 9.083, 8.026], [3.903, 4.361, 8.106], [6.023, 6.086, 15.668], [1.005, 6.893, 8.143], [4.42, 4.039, 6.592], [9.868, 6.897, 6.141], [6.538, 2.205, 14.694], [5.329, 2.522, 11.326], [9.535, 0.22, 5.462], [8.294, 2.97, 8.092], [2.766, 0.574, 11.713], [4.239, 1.093, 15.187], [8.001, 0.454, 5.995], [0.483, 0.132, 6.197], [3.167, 1.306, 6.018], [6.786, 10.088, 5.257], [8.024, 4.979, 6.408], [1.703, 5.495, 11.165], [6.499, 6.632, 11.784], [2.666, 6.975, 16.536], [7.524, 7.674, 7.272], [7.779, 2.079, 5.816], [0.487, 0.898, 7.644], [6.996, 8.962, 9.608], [1.948, 8.553, 16.101], [7.997, 10.326, 7.524], [5.934, 3.531, 6.798], [3.774, 6.914, 6.228], [7.857, 3.097, 9.687], [2.268, 2.267, 11.366], [10.071, 8.354, 9.544], [7.532, 3.424, 6.74], [5.65, 4.054, 11.87], [3.947, 5.738, 8.979], [5.308, 9.598, 5.868], [4.627, 8.132, 5.516], [0.841, 7.464, 6.62], [4.285, 0.281, 5.45], [6.528, 2.237, 10.2], [5.312, 1.313, 12.464], [0.656, 1.866, 12.151], [9.692, 1.578, 11.494], [4.343, 5.45, 5.764], [10.332, 6.785, 9.242], [6.299, 5.293, 10.968], [7.593, 4.597, 10.236], [7.685, 7.391, 14.122], [1.866, 3.968, 11.71], [2.797, 5.862, 10.074], [8.783, 1.847, 12.822], [1.712, 0.873, 5.385], [6.707, 7.53, 15.348], [3.825, 2.622, 10.766], [3.767, 3.125, 21.736], [6.693, 8.56, 18.281], [5.051, 1.449, 19.576], [8.967, 8.371, 23.691], [3.919, 9.559, 15.949], [10.264, 3.12, 23.319], [2.353, 8.372, 22.218], [5.016, 3.12, 23.32], [6.488, 10.12, 21.929], [6.578, 1.444, 18.239], [0.692, 0.987, 16.336], [9.016, 6.62, 21.733], [4.027, 9.941, 19.618], [8.967, 1.373, 23.691], [10.264, 6.62, 23.319], [10.265, 10.119, 23.32], [7.601, 1.37, 22.215], [1.556, 4.933, 18.427], [0.186, 9.623, 18.447], [3.687, 2.944, 19.68], [3.211, 5.408, 17.156], [9.016, 10.119, 21.734], [3.718, 8.373, 23.694], [5.135, 4.925, 16.94], [2.465, 4.722, 20.108], [3.718, 4.877, 23.695], [2.352, 4.874, 22.219], [1.303, 1.211, 18.175], [6.237, 6.492, 18.18], [0.908, 4.871, 23.741], [3.718, 1.374, 23.693], [8.968, 4.872, 23.692], [1.239, 6.622, 21.93], [7.406, 4.909, 20.162], [9.018, 3.121, 21.732], [6.161, 8.37, 23.739], [2.809, 2.403, 13.256], [6.489, 3.12, 21.93], [10.166, 1.632, 19.266], [5.015, 10.12, 23.32], [2.525, 4.424, 13.855], [2.771, 10.197, 17.923], [6.16, 1.37, 23.742], [7.73, 3.012, 17.992], [1.238, 3.121, 21.932], [1.239, 10.122, 21.931], [7.602, 4.87, 22.215], [7.979, 10.4, 17.964], [2.351, 1.372, 22.219], [5.659, 6.113, 19.967], [2.525, 1.244, 20.068], [7.601, 8.371, 22.216], [9.125, 10.322, 19.658], [2.297, 2.998, 18.111], [7.735, 1.38, 20.068], [3.767, 10.122, 21.735], [5.015, 6.62, 23.319], [6.488, 6.62, 21.928], [3.767, 6.623, 21.735], [2.465, 8.642, 19.95], [7.422, 9.907, 13.118], [0.91, 8.371, 23.743], [5.345, 2.742, 17.004], [5.389, 10.101, 17.815], [8.803, 3.39, 19.548], [4.907, 4.469, 19.074], [7.912, 8.636, 19.902], [0.91, 1.37, 23.743], [5.532, 8.677, 15.206], [6.16, 4.869, 23.741], [5.24, 8.253, 19.803], [7.692, 8.132, 16.576], [3.168, 9.725, 14.018], [6.137, 8.694, 11.48], [0.953, 3.907, 14.763], [1.977, 6.164, 12.627], [10.213, 4.494, 18.766], [1.716, 8.674, 18.321], [0.096, 1.984, 14.384], [9.692, 0.062, 10.942], [3.956, 7.804, 17.121], [8.642, 8.636, 13.446], [8.779, 0.829, 15.151], [2.512, 6.375, 15.016], [7.559, 1.032, 13.841], [1.613, 8.119, 13.781], [3.734, 0.84, 13.308], [1.464, 6.932, 17.832], [9.574, 9.771, 16.28], [4.315, 3.882, 15.088], [10.129, 8.897, 14.391], [1.28, 8.934, 11.547]]}, "structure_after_r2SCAN": {"cell_angstrom": [10.5, 10.5, 29.0], "elements": "O Si O Si O O O O O O Si O Si O O O O Si O Si O O O Si O O Si O O O O Si Si Si O O Si O Si O O O O O O O Si Si Si O Si O Si Si O Si O O O O Si O Si Si O O O O O O Si O O Hf O O Hf Hf Hf Hf O Hf O O Hf O Hf Hf Hf Hf O Hf O O O Hf O O Hf Hf O O O O O O O O O O O Hf Hf O O O O O Hf O Hf Hf O Hf Hf O O O Hf O O O O O O O Hf O O O O O O O O Eu O O O Al Eu O O Al O O Al Eu Al O Eu O O O", "tags": "01110011101001001010010001100110000011100011000111010000011110111111101121121222211212222111122112211222212212121121222121121112222112111112121111111111111111111111", "positions_angstrom": [[3.092, 1.121, 7.623], [10.192, 9.089, 10.954], [5.355, 5.755, 9.72], [5.37, 2.458, 15.454], [2.183, 6.984, 5.832], [3.866, 6.94, 7.872], [1.621, 2.123, 9.718], [9.23, 8.238, 11.882], [3.953, 8.918, 11.275], [9.058, 6.115, 8.541], [2.653, 9.748, 10.916], [5.565, 9.463, 7.465], [1.804, 0.98, 8.588], [0.314, 5.929, 10.571], [3.583, 2.873, 5.809], [0.832, 9.074, 6.47], [9.242, 2.629, 10.38], [8.568, 6.41, 7.031], [2.147, 10.102, 9.43], [7.041, 9.083, 8.026], [3.903, 4.361, 8.106], [6.221, 6.13, 15.675], [1.005, 6.893, 8.143], [4.42, 4.039, 6.592], [9.868, 6.897, 6.141], [6.793, 2.132, 14.834], [5.359, 2.56, 11.338], [9.535, 0.22, 5.462], [8.294, 2.97, 8.092], [2.781, 0.676, 11.759], [4.44, 1.138, 15.307], [8.001, 0.454, 5.995], [0.483, 0.132, 6.197], [3.167, 1.306, 6.018], [6.786, 10.088, 5.257], [8.024, 4.979, 6.408], [1.751, 5.501, 11.192], [6.48, 6.634, 11.828], [2.944, 7.006, 16.559], [7.524, 7.674, 7.272], [7.779, 2.079, 5.816], [0.487, 0.898, 7.644], [7.002, 8.976, 9.616], [2.133, 8.633, 16.125], [7.997, 10.326, 7.524], [5.934, 3.531, 6.798], [3.774, 6.914, 6.228], [7.876, 3.127, 9.686], [2.278, 2.319, 11.231], [10.111, 8.362, 9.538], [7.532, 3.424, 6.74], [5.624, 4.099, 11.88], [3.947, 5.738, 8.979], [5.308, 9.598, 5.868], [4.627, 8.132, 5.516], [0.841, 7.464, 6.62], [4.285, 0.281, 5.45], [6.558, 2.259, 10.232], [5.311, 1.414, 12.518], [0.761, 1.963, 12.076], [9.765, 1.646, 11.504], [4.343, 5.45, 5.764], [10.342, 6.777, 9.248], [6.296, 5.322, 10.968], [7.585, 4.622, 10.24], [7.779, 7.415, 14.056], [1.998, 3.976, 11.734], [2.811, 5.883, 10.081], [8.966, 1.917, 12.891], [1.712, 0.873, 5.385], [6.867, 7.58, 15.326], [3.857, 2.633, 10.752], [4.192, 3.174, 21.672], [7.109, 8.608, 18.273], [5.45, 1.493, 19.562], [9.393, 8.421, 23.626], [4.101, 9.675, 15.949], [10.69, 3.17, 23.255], [2.778, 8.422, 22.154], [5.442, 3.17, 23.256], [6.913, 10.17, 21.864], [6.967, 1.452, 18.219], [1.114, 1.054, 16.337], [9.442, 6.669, 21.669], [4.446, 9.983, 19.57], [9.392, 1.423, 23.626], [10.689, 6.669, 23.254], [10.691, 10.169, 23.255], [8.026, 1.42, 22.151], [1.907, 4.952, 18.394], [0.659, 9.693, 18.493], [4.085, 2.988, 19.61], [3.588, 5.496, 17.174], [9.442, 10.169, 21.669], [4.144, 8.423, 23.63], [5.471, 4.935, 16.959], [2.83, 4.749, 20.064], [4.143, 4.927, 23.63], [2.777, 4.923, 22.155], [1.69, 1.262, 18.169], [6.594, 6.562, 18.144], [1.334, 4.92, 23.677], [4.143, 1.423, 23.629], [9.393, 4.922, 23.627], [1.664, 6.672, 21.866], [7.799, 4.944, 20.113], [9.443, 3.17, 21.668], [6.586, 8.419, 23.674], [2.821, 2.452, 13.558], [6.915, 3.17, 21.866], [10.534, 1.677, 19.237], [5.441, 10.169, 23.256], [2.802, 4.49, 13.901], [3.179, 10.329, 17.895], [6.585, 1.42, 23.677], [8.098, 3.024, 17.942], [1.664, 3.17, 21.867], [1.664, 10.172, 21.866], [8.028, 4.92, 22.151], [8.392, 10.409, 17.952], [2.776, 1.422, 22.155], [6.066, 6.174, 19.932], [2.921, 1.32, 20.038], [8.026, 8.421, 22.151], [9.555, 10.359, 19.61], [2.68, 3.051, 18.071], [8.125, 1.412, 20.026], [4.192, 10.172, 21.671], [5.44, 6.67, 23.255], [6.913, 6.67, 21.864], [4.193, 6.673, 21.67], [2.898, 8.701, 19.91], [7.617, 9.99, 13.304], [1.335, 8.421, 23.678], [5.634, 2.76, 17.092], [5.802, 10.13, 17.844], [9.172, 3.402, 19.49], [5.274, 4.558, 19.085], [8.354, 8.661, 19.876], [1.335, 1.42, 23.679], [5.625, 8.66, 15.245], [6.585, 4.919, 23.677], [5.676, 8.316, 19.805], [7.9, 8.212, 16.49], [3.306, 9.86, 14.072], [6.235, 8.737, 11.564], [1.247, 4.155, 14.891], [2.102, 6.147, 12.654], [10.582, 4.488, 18.741], [2.203, 8.691, 18.235], [0.478, 2.156, 14.391], [9.77, 0.14, 10.923], [4.029, 7.996, 17.333], [8.785, 8.662, 13.468], [9.185, 0.91, 15.247], [2.91, 6.47, 15.019], [7.913, 1.062, 14.017], [1.857, 8.143, 13.728], [3.785, 0.954, 13.351], [1.728, 6.923, 17.804], [10.048, 9.747, 16.26], [4.619, 3.898, 15.148], [10.325, 8.823, 14.318], [1.275, 8.997, 11.567]]}, "run_times": ["melt and quench of 2 cells with the learned potential PET-MAD, 64 runs (164 atoms): 2,429 to 6,359 s each on 4 vCPUs (AMD EPYC, Intel Xeon).", "r²SCAN relaxation in VASP, 128 runs (164 atoms): 1,006 to 4,947 s each on 16 vCPUs (AMD EPYC, Intel Xeon).", "HSE06 single point in VASP, 4 runs (164 atoms): 1,212 to 1,855 s each on 16 vCPUs (AMD EPYC)."]}